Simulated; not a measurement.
{"formula": "CaMg2BiP", "space_group": "P3m1", "property": "band gap", "method": {"name": "HSE06, without phonons or spin–orbit coupling, but for the values that name the coupling", "program": "dft", "known_error": "In our tests on 56 compounds of Tl, Pb or Bi, HSE06 without spin–orbit coupling missed the measured gap by 0.5 eV on average, and was usually too wide."}, "notes": ["The change that spin–orbit coupling makes to the gap is from HSE06 made self-consistent with it.", "The gap with the coupling is the one to compare with measurement.", "In our tests on 16 gaps under 4 eV, HSE06 with the coupling was 0.2 eV narrower than measured on average, and it can be 1 eV narrower in an ionic crystal."], "values": {"band_gap_eV": 1.2, "gap_type": "indirect", "valence_top_at": "Γ", "conduction_bottom_at": "M", "least_direct_gap_eV": 1.25, "least_direct_gap_at": "Γ", "band_gap_with_spin_orbit_eV": 0.6, "least_direct_gap_with_spin_orbit_eV": 0.67}, "structure": {"cell": {"a": 4.475, "c": 7.311}, "sites": [["Ca", "1a", 0, 0, 0], ["Mg", "1b", "1/3", "2/3", 0.3309], ["Mg", "1c", "2/3", "1/3", 0.5899], ["Bi", "1b", "1/3", "2/3", 0.7403], ["P", "1c", "2/3", "1/3", 0.2336]], "relaxed_in": "r²SCAN+rVV10", "starting_structure": "a calculated one from the Open Quantum Materials Database"}, "ground_state": {"method": "r²SCAN+rVV10", "program": "dft", "energy_above_hull_meV_per_atom": 65, "band_gap_eV": 0.99, "band_gap_with_spin_orbit_eV": 0.44, "magnetic_order": "none"}, "run_times": {"this_property": ["HSE06 single point, 2 runs (5 atoms): 7 s (36 k-points) and 13 s (144 k-points) on 16 vCPUs (AMD EPYC).", "HSE06+SOC single point (5 atoms, 36 k-points): 23 s on 16 vCPUs (AMD EPYC).", "Together these used 11 vCPU-minutes."]}}